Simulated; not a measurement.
{"formula": "Ca0.875Sr0.125SnO3", "space_group": "Pnma", "property": "random alloy", "of": {"alloy": "Ca1-xSrxSnO3", "x": 0.125}, "method": {"name": "r²SCAN on a special quasirandom cell of 120 atoms, at 0 K and without the entropy of mixing; the gap is HSE06's without spin–orbit coupling, self-consistent on one k-point, plus what a dense mesh adds in the end members, and with degenerate band edges averaged", "program": "The DFT code, and icet 4.0 for the arrangement", "known_error": "In our tests on crystals other than halides to which it gave 4 to 6 eV, HSE06 missed 14 measured band gaps by 0.4 eV on average, nearly always too narrow, and 28 edges of absorption by as much, either way."}, "notes": ["In our tests two codes' mixing energies differed by up to 1.3 meV per atom, which here would be 0.06 eV in the interaction parameter.", "The cell holds only 3 Sr atoms, so it is a rough stand-in for a random alloy, above all for the bowing.", "The distances are means over each shared site's 8 nearest atoms.", "Coordinates of k are in the reciprocal axes of the conventional cell."], "values": {"band_gap_eV": 4.08, "band_gap_with_spin_orbit_eV": 4.08, "gap_type": "indirect", "valence_top_at": "zone-boundary point k = (0.5, 0, 0.5)", "conduction_bottom_at": "Γ", "least_direct_gap_eV": 4.29, "bowing_at_this_x_eV": 0.23, "end_members_gaps_in_this_structure_eV": {"CaSnO3": 4.19, "SrSnO3": 3.53}, "mixing_energy_meV_per_atom": 4.8, "interaction_parameter_eV_per_shared_site": 0.219, "formation_energy_eV_per_atom": -2.493, "density_g_per_cm3": 5.66, "volume_Å3_per_atom": 12.49, "volume_above_vegards_law_percent": 0.1, "mean_nearest_neighbour_distances_Å": {"Ca–O": 2.54, "Sr–O": 2.61}}, "structure": {"cell": {"a": 5.692, "b": 7.92, "c": 5.541}, "sites": [[{"Ca": 0.875, "Sr": 0.125}, "4c", 0.0506, 0.25, 0.4866], ["Sn", "4a", 0, 0, 0], ["O", "4c", 0.4644, 0.25, 0.5995], ["O", "8d", 0.2034, 0.5523, 0.7004]], "relaxed_in": "r²SCAN", "starting_structure": "one between the relaxed CaSnO3 and SrSnO3, both begun in the structure of CaSnO3, which is a measured one from the Crystallography Open Database"}, "ground_state": {"method": "r²SCAN", "program": "dft", "energy_above_hull_meV_per_atom": 5}, "notes_on_the_results": {"notes": ["The structure is the supercell's average, in CaSnO3's symmetry, and the atoms lie up to 0.15 Å from its sites. A learned potential took the relaxation's first steps, and DFT finished it.", "The formation energy is relative to fcc Ca, fcc Sr (ferromagnetic in r²SCAN, unlike the real metal; the moments lower that metal by about 8 meV per Sr atom), grey Sn and O₂ molecules."]}, "run_times": {"this_property": ["r²SCAN single point, 3 runs (20 atoms): from 10 s (36 k-points, spin-polarised) to 52 s (150 k-points) on 4 vCPUs, summing to 72 s.", "r²SCAN relaxation (20 atoms, 36 k-points, 5 steps): 17 s on 4 vCPUs (Intel Xeon).", "r²SCAN single point with band energies (20 atoms, 36 k-points, bands at 71 k-points): 7 s on 16 vCPUs (AMD EPYC).", "r²SCAN single point with band energies (20 atoms, 36 k-points, bands at 8 k-points): 17 s on 4 vCPUs (Intel Xeon).", "r²SCAN+SOC single point with band energies (20 atoms, 24 k-points, bands at 13 k-points): 12 s on 16 vCPUs (AMD EPYC).", "The learned potential PET-MAD, first guess at the structure, which DFT may not use (20 atoms): 12 s on 4 vCPUs (Intel Xeon).", "r²SCAN single point, 5 runs (20 atoms): from 9 s (48 k-points) to 23 s (36 k-points, spin-polarised) on 4 vCPUs, summing to 82 s.", "r²SCAN relaxation, 2 runs (20 atoms): 14 s (24 k-points, 5 steps) and 21 s (36 k-points, 4 steps) on 4 vCPUs (AMD EPYC).", "r²SCAN relaxation (120 atoms, 2×2×2 k-mesh, 4 steps): 80 s on 16 vCPUs (AMD EPYC).", "r²SCAN single point with band energies, 2 runs: 12 s (20 atoms, 36 k-points, bands at 72 k-points) and 30 s (120 atoms, 1 k-point, bands at 4 k-points) on 16 vCPUs (AMD EPYC).", "r²SCAN single point with band energies, 3 runs (20 atoms): from 5 s (6 k-points, bands at 4 k-points) to 13 s (36 k-points, bands at 18 k-points) on 4 vCPUs (AMD EPYC), summing to 26 s.", "The learned potential PET-MAD, relaxations of the shaken end members, with the choice of their supercell (120 atoms): 46 s on 4 vCPUs (Intel Xeon).", "HSE06 single point with band energies, 4 runs (20 atoms, bands at 4 k-points): from 12 s (24 k-points) to 37 s (6 k-points) on 16 vCPUs (AMD EPYC), summing to 96 s.", "icet and the learned potential PET-MAD, search for a special quasirandom structure, and its relaxation to start DFT from (120 atoms): 32 s on 4 vCPUs (Intel Xeon).", "r²SCAN+SOC single point with band energies, 2 runs (20 atoms, 6 k-points, bands at 4 k-points): 13 to 20 s each on 4 vCPUs (AMD EPYC).", "HSE06 single point with unfolded bands (120 atoms, 1 k-point, bands at 4 k-points): 59 min on 16 vCPUs (AMD EPYC).", "Together these used 17 vCPU-hours.", "Of these, the runs added for a random alloy's supercell (methods run: r²SCAN, a learned potential, HSE06, r²SCAN+SOC) used 17 vCPU-hours.", "A calculation may also rest on runs that weren't added for it.", "Its runs, timed or not, include those on its pure end members."]}}